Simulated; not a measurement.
{"formula": "Ag2GeSe2S", "space_group": "Cmc2_1", "property": "Seebeck coefficient against doping and temperature", "of": {"carriers": "holes"}, "method": {"name": "Boltzmann equation at a constant relaxation time, on r²SCAN's bands with spin–orbit coupling and without rVV10", "program": "The DFT code and BoltzTraP2 26.3.1", "known_error": "In our tests on 18 doped crystals with gaps under 1 eV in r²SCAN, it missed 76 measured coefficients by 24 μV/K in the median, and nine in ten by under 100."}, "notes": ["BoltzTraP2 interpolated the bands from 141 k-points that symmetry leaves distinct, and misses further points near the edges by about 3 meV.", "The undoped values hang on the gap, and the coefficient above all on the assumption that electrons and holes have the same relaxation time. At 300 K they hold only for a perfect crystal, since a real one's defects can outnumber so few carriers. At 300 K the coefficient can be tens of μV/K off, since the sums count no state over 18 kT from the Fermi level.", "Each mass is that of one parabolic band with as many holes and the same conductivity or Seebeck coefficient. Those are of the holes alone, and count the undoped crystal's own among them.", "The values without an axis are for grains of all orientations side by side.", "While one sign of carrier conducts, the coefficient depends on how the relaxation time changes with energy, and not on its length. The second set of values has scattering in proportion to the density of states, which in doped crystals missed measurements by more, nearly always falling short, and sometimes had the wrong sign.", "Doping only moves the Fermi level in the static crystal's bands, which is crude at 10²¹ per cm³. Phonon drag and polarons are left out, and whether the crystal can be so doped or so heated isn't calculated.", "The remaining notes are on the crystal's structure and ground state.", "r²SCAN+rVV10 puts Cu's and Ag's filled d levels too high, so such a compound's gap is typically 0.6 to 1.1 eV too narrow, and can close."], "caution": "Some of these results are doubtful; see the notes after them.", "values": {"net_doping_per_cm3": [1e+18, 1e+19, 1e+20, 1e+21], "seebeck_coefficient_microvolt_per_K": {"300 K": [526, 329, 144, 51], "600 K": [368, 414, 226, 103], "900 K": [-164, 302, 292, 142]}, "seebeck_coefficient_with_scattering_by_density_of_states_microvolt_per_K": {"300 K": [484, 289, 112, -17], "600 K": [-403, 288, 170, 7], "900 K": [-280, -294, 162, 40]}, "seebeck_coefficient_by_axis_microvolt_per_K": {"a": {"300 K": [520, 322, 137, 37], "600 K": [482, 402, 212, 83], "900 K": [-26, 371, 272, 121]}, "b": {"300 K": [554, 357, 168, 54], "600 K": [298, 441, 252, 105], "900 K": [-199, 272, 309, 144]}, "c": {"300 K": [525, 328, 144, 75], "600 K": [208, 422, 241, 136], "900 K": [-243, 211, 318, 171]}}, "conductivity_over_relaxation_time_1e18_per_ohm_m_s": {"300 K": [0.027, 0.27, 2.7, 20], "600 K": [0.033, 0.25, 2.5, 19], "900 K": [0.27, 0.28, 2.1, 17]}, "conductivity_over_relaxation_time_by_axis_1e18_per_ohm_m_s": {"a": {"300 K": [0.051, 0.51, 4.8, 29], "600 K": [0.051, 0.44, 4.2, 27], "900 K": [0.25, 0.4, 3.4, 24]}, "b": {"300 K": [0.012, 0.12, 1.4, 16], "600 K": [0.02, 0.14, 1.5, 14], "900 K": [0.21, 0.19, 1.4, 12]}, "c": {"300 K": [0.018, 0.18, 1.8, 16], "600 K": [0.027, 0.17, 1.7, 16], "900 K": [0.34, 0.24, 1.6, 16]}}, "undoped_seebeck_coefficient_microvolt_per_K": {"300 K": -620, "600 K": -314, "900 K": -212}, "undoped_seebeck_coefficient_with_scattering_by_density_of_states_microvolt_per_K": {"300 K": -799, "600 K": -398, "900 K": -262}, "undoped_seebeck_coefficient_by_axis_microvolt_per_K": {"a": {"300 K": -343, "600 K": -164, "900 K": -106}, "b": {"300 K": -730, "600 K": -359, "900 K": -235}, "c": {"300 K": -739, "600 K": -388, "900 K": -267}}, "undoped_conductivity_over_relaxation_time_1e18_per_ohm_m_s": {"300 K": 0.00014, "600 K": 0.039, "900 K": 0.31}, "undoped_conductivity_over_relaxation_time_by_axis_1e18_per_ohm_m_s": {"a": {"300 K": 0.00013, "600 K": 0.034, "900 K": 0.27}, "b": {"300 K": 0.00011, "600 K": 0.032, "900 K": 0.25}, "c": {"300 K": 0.00019, "600 K": 0.051, "900 K": 0.41}}, "undoped_carriers_of_each_sign_per_cm3": {"300 K": 610000000000000.0, "600 K": 1.9e+17, "900 K": 1.9e+18}, "fermi_level_below_the_valence_band_top_eV": {"300 K": [-0.09, -0.03, 0.05, 0.25], "600 K": [-0.24, -0.12, 0.01, 0.22], "900 K": [-0.35, -0.24, -0.06, 0.18]}, "conductivity_mass_in_electron_masses": {"300 K": [1.0, 1.0, 1.1, 1.4], "600 K": [1.1, 1.1, 1.1, 1.5], "900 K": [1.3, 1.3, 1.3, 1.6]}, "seebeck_mass_in_electron_masses": {"300 K": [1.3, 1.3, 1.2, 1.7], "600 K": [1.3, 1.3, 1.3, 1.9], "900 K": [1.5, 1.5, 1.5, 1.9]}, "highest_power_factor_over_relaxation_time_1e10_W_per_m_K2_s": {"300 K": 5.5, "600 K": 21, "900 K": 35}, "doping_at_that_power_factor_per_cm3": {"300 K": 1e+20, "600 K": 1e+21, "900 K": 1e+21}, "seebeck_coefficient_at_that_power_factor_microvolt_per_K": {"300 K": 147, "600 K": 103, "900 K": 142}, "gap_of_these_bands_eV": 0.48}, "structure": {"cell": {"a": 12.096, "b": 7.22, "c": 6.564}, "sites": [["Ag", "8b", 0.1376, 0.1498, 0], ["Ge", "4a", 0, 0.3439, 0.475], ["Se", "8b", 0.1633, 0.1955, 0.3924], ["S", "4a", 0, 0.3657, 0.8344]], "relaxed_in": "r²SCAN+rVV10", "starting_structure": "a calculated one from the Alexandria database"}, "ground_state": {"method": "r²SCAN+rVV10", "program": "dft", "energy_above_hull_meV_per_atom": 31, "magnetic_order": "none"}, "notes_on_the_results": {"notes": ["The undoped crystal's own electrons and holes change the coefficient by 10 μV/K or more up to 10¹⁸ per cm³ at 600 K and up to 10¹⁹ at 900 K, and the second set's often at heavier doping and lower temperature too. Those values, of which some even have their sign reversed, hang on the gap, and on giving electrons and holes the same relaxation time. r²SCAN usually makes a gap too narrow. HSE06 gives these bands a gap of 1.05 eV.", "The bands have a gap of 0.48 eV, against a gap of 0.49 eV without spin–orbit coupling.", "Within 0.3 eV of their top, the valence bands have maxima at the zone-boundary point k = (1, 0, 0) (one valley) and at a point near k = (1, 0.03, 0.17) (2 valleys, 0.29 eV lower). Here k is in the reciprocal axes of the conventional cell. Valleys with a barrier of under 15 meV between them count as one.", "The highest power factor is sought among the dopings of 10¹⁷ to 10²¹ per cm³ that give the coefficient the carriers' own sign, and leave the Fermi level within 0.5 eV of the gap. At 600 and 900 K it is still rising at one of those limits."]}, "run_times": {"this_property": ["r²SCAN single point, 2 runs (12 atoms): 14 s (36 k-points) and 29 s (120 k-points) on 4 vCPUs (AMD EPYC).", "r²SCAN single point with band energies (12 atoms, 96 k-points, bands at 93 k-points): 29 s on 16 vCPUs (AMD EPYC).", "r²SCAN single point with band energies (12 atoms, 96 k-points, bands at 8 k-points): 24 s on 4 vCPUs (AMD EPYC).", "r²SCAN+SOC single point with band energies, 4 runs (12 atoms, 72 k-points): from 34 s (bands at 4 k-points) to 88 s (bands at 105 k-points) on 16 vCPUs (AMD EPYC), summing to 3.5 min.", "BoltzTraP2, band interpolation and Boltzmann transport (12 atoms, 16 bands, 141 irreducible k-points): 9 s on 4 vCPUs (Intel Xeon).", "BoltzTraP2, band interpolation and search for valleys (12 atoms, 16 bands, 141 irreducible k-points): 9 s on 4 vCPUs (Intel Xeon).", "Together these used 69 vCPU-minutes."]}}